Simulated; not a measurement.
{"formula": "TiV5Mn4", "space_group": "P4/mmm", "property": "magnetic ordering temperature, exchange couplings and magnons", "method": {"name": "r²SCAN linear response, with a classical Monte Carlo", "program": "The DFT code and UppASD 6.0.2"}, "notes": ["The spins are turned slightly, with all the electrons free to relax, and the energy is mapped on E = −Σ J e·e over pairs of unit vectors, so a positive J favours parallel spins.", "The response is on a k-mesh of 648 points, with 112 empty bands and a smearing of 0.1 eV.", "The Curie–Weiss temperature is much rougher than an ordering temperature, and can have the wrong sign where couplings compete.", "A coupling's neighbours are the number of such pairs that an atom of its first site has, on average.", "An element's sites are numbered as they come in the structure.", "The remaining notes are on the crystal's structure and ground state.", "r²SCAN can give a metal moments that are too large, or that the real one lacks, and can choose the wrong order.", "r²SCAN's large moments on V made several metals' volumes over 5% too large in our tests."], "caution": "Some of these results are doubtful; see the notes after them.", "structure": {"cell": {"a": 3.004, "c": 15.199}, "sites": [["Ti", "1a", 0, 0, 0], ["V", "1d", 0.5, 0.5, 0.5], ["V", "2h", 0.5, 0.5, 0.1121], ["V", "2h", 0.5, 0.5, 0.3057], ["Mn", "2g", 0, 0, 0.2075], ["Mn", "2g", 0, 0, 0.4026]], "relaxed_in": "r²SCAN", "starting_structure": "a calculated one from the Alexandria database"}, "values": {"curie_temperature_K": 2460, "mean_field_temperature_K": 3610, "curie_weiss_temperature_K": -6330, "model_keeps_the_order": true, "magnon_bandwidth_meV": null, "mean_spins_with_what_they_induce_μB": {"V1": 2.37, "V2": 2.21, "V3": 2.38, "Mn1": 2.6, "Mn2": 2.6}, "chief_couplings": [{"pair": "V2–Mn1", "distance_Å": 2.57, "neighbours": 4, "spins": "opposed", "J_meV": -133.4}, {"pair": "V3–Mn2", "distance_Å": 2.58, "neighbours": 4, "spins": "opposed", "J_meV": -161.7}, {"pair": "V1–Mn2", "distance_Å": 2.59, "neighbours": 8, "spins": "opposed", "J_meV": -157.4}, {"pair": "V3–Mn1", "distance_Å": 2.6, "neighbours": 4, "spins": "opposed", "J_meV": -150.1}, {"pair": "V2–V3", "distance_Å": 2.94, "neighbours": 1, "spins": "parallel", "J_meV": -47.3}, {"pair": "V1–V3", "distance_Å": 2.95, "neighbours": 2, "spins": "parallel", "J_meV": -67.0}, {"pair": "V2–V2", "distance_Å": 3.0, "neighbours": 4, "spins": "parallel", "J_meV": -65.6}, {"pair": "V2–V2", "distance_Å": 4.54, "neighbours": 4, "spins": "parallel", "J_meV": 24.2}, {"pair": "V3–V3", "distance_Å": 3.0, "neighbours": 4, "spins": "parallel", "J_meV": -65.9}, {"pair": "V1–V1", "distance_Å": 3.0, "neighbours": 4, "spins": "parallel", "J_meV": -63.0}]}, "ground_state": {"method": "r²SCAN", "program": "dft", "energy_above_hull_meV_per_atom": 25, "magnetic_order": "ferrimagnetic"}, "notes_on_the_results": {"notes": ["Its ordering temperature is far above any that has been measured, so it is probably much too high.", "In this calculation it is a metal.", "All of one atom's couplings add up to: V1 +1000, V2 +389, V3 +987, Mn1 +950, Mn2 +981 meV. In such a sum each counts as positive where it favours this order. The model fades them out between 7 and 14 Å, and each sum is of the faded ones, though the chief couplings are given whole. Couplings that aren't listed change these sums markedly. In the model, parallel spins lie 1230 meV per spin above this order, with the structure held.", "This order isn't quite stable in the model, but cooling it in UppASD finds nothing that is lower by a thousandth of its energy.", "Near its ordering temperature its more weakly coupled spins have lost most of their order, which loosens the ties among the rest. So that temperature is from a second Monte Carlo, on a larger sample that is shaped for the stiffness left there. It is only an estimate, and may be the temperature at which the order spreads across one of that sample's layers. Couplings that oppose this order cancel 35% of those that favour it. The Monte Carlo's figure is sensitive to errors in that share. In a ferrimagnet the Curie–Weiss temperature describes only the susceptibility far above the transition, and says little about the transition itself.", "Since this order isn't stable in the model, it has no magnons."]}, "run_times": {"this_property": ["r²SCAN single point (10 atoms, 100 k-points, spin-polarised, light settings): 22 s on 4 vCPUs (Intel Xeon).", "r²SCAN single point with exchange couplings (10 atoms, 648 k-points, spin-polarised): 24 min on 16 vCPUs (AMD EPYC).", "UppASD, classical Heisenberg Monte Carlo temperature scan with the model's ground state (9 spins and 3,522 couplings per cell, supercells of some thousands of spins): 66 s on 16 vCPUs (AMD EPYC).", "UppASD, classical Heisenberg Monte Carlo temperature scan on a larger sample (a supercell of some tens of thousands of spins): 5.6 min on 16 vCPUs (AMD EPYC).", "Together these used 8.2 vCPU-hours."]}}